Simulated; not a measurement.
{"formula": "Sc5CoIr4", "space_group": "P4/mmm", "property": "plasma frequency and Fermi velocity", "method": {"name": "r²SCAN", "program": "The DFT code and BoltzTraP2 26.3.1", "known_error": "In our tests on 28 metals, its plasma frequencies missed the measured ones by 13% in the median and were mostly too high, most of all in the magnets Fe and FeSn, at 1.7 and 2.6 times the measured."}, "notes": ["BoltzTraP2 interpolated the bands from 308 irreducible k-points. The sums over the Fermi surface are at 300 K, without spin–orbit coupling. The plasma frequency is Drude's, unscreened. All electrons are taken to have one mean free path λ, which isn't calculated. Correlations that make electrons heavier are left out.", "These are the figures of the magnetic order that is given, and can change much with that order.", "The remaining notes are on the crystal's structure and ground state.", "r²SCAN puts the magnetic metals Cr, Fe and Co too low in energy beside many of their compounds, so one that has been made can seem unstable, most of all where that element is among its competing phases.", "r²SCAN can give a metal moments that are too large, or that the real one lacks, and can choose the wrong order."], "values": {"plasma_frequency_eV": 4.0, "rms_fermi_velocity_1e5_m_per_s": 6.9, "resistivity_times_mean_free_path_1e-16_ohm_m2": 22.7, "lowest_plasma_frequency_eV": 3.53, "highest_plasma_frequency_eV": 4.8, "resistivity_times_mean_free_path_along_best_axis_1e-16_ohm_m2": 16.3, "resistivity_times_mean_free_path_along_worst_axis_1e-16_ohm_m2": 28.3, "spin_polarisation_of_current_percent": 25}, "structure": {"cell": {"a": 3.183, "c": 16.175}, "sites": [["Sc", "1a", 0, 0, 0], ["Sc", "2g", 0, 0, 0.2019], ["Sc", "2g", 0, 0, 0.4034], ["Co", "1d", 0.5, 0.5, 0.5], ["Ir", "2h", 0.5, 0.5, 0.1008], ["Ir", "2h", 0.5, 0.5, 0.3027]], "relaxed_in": "r²SCAN", "starting_structure": "a calculated one from the Alexandria database"}, "ground_state": {"method": "r²SCAN", "program": "dft", "energy_above_hull_meV_per_atom": 15, "magnetic_order": "ferromagnetic"}, "notes_on_the_results": {"notes": ["The plasma frequency is 3.53 eV in the ab plane and 4.80 along c, with a root mean square of 4.00.", "The resistivity times λ is 28.3 × 10⁻¹⁶ Ω m² in the ab plane and 16.3 along c, with a harmonic mean of 22.7.", "The mean plasma frequency is 3.16 eV for the majority spin and 2.45 eV for the minority spin, which add in squares. In these sums the two spins have 0.14 and 0.07 states per eV and atom, with root-mean-square velocities of 6.75 and 7.18 × 10⁵ m/s. With one relaxation time, the current's spin polarisation is 25%, in favour of the majority spin."]}, "run_times": {"this_property": ["r²SCAN single point with band energies, 5 runs (10 atoms, 968 k-points, spin-polarised): from 22 s (bands at 57 k-points) to 36 s (bands at 320 k-points) on 16 vCPUs (AMD EPYC), summing to 2.5 min.", "BoltzTraP2, band interpolation and Boltzmann transport, 3 runs (10 atoms): from 15 s (20 bands, 308 irreducible k-points) to 24 s (20 bands, 144 irreducible k-points) on 4 vCPUs (AMD EPYC), summing to 58 s.", "Together these used 45 vCPU-minutes."]}}